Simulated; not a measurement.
{"formula": "TlCoPuCl6", "space_group": "Cc", "property": "altermagnetism and spin splitting", "method": {"name": "r²SCAN+U (U = 2.3 eV on Co and 1 eV on Pu)", "program": "dft", "known_error": "Its classing of a given order agreed with a second analysis for all 137 antiferromagnets in our tests, and r²SCAN overstated the largest splitting by 40% in the one metal that we set against photoemission (Yang et al., arXiv:2405.12575)."}, "notes": ["These values belong to the calculated collinear order, which may well not be the real one, and another order would have others.", "The remaining notes are on the crystal's structure and ground state.", "The crystal's structure is within 0.1 Å of space group P-31c.", "The moments on plutonium are the spins alone, without the orbital moment, which opposes the spin and is usually as large or larger. The real moments on plutonium, and their order, may be quite different, or they may vanish. With five 5f electrons plutonium's real moment is about 1 μB at most, and with six it is zero, so a larger spin here doesn't mean a larger real moment.", "In our tests on five chlorides and bromides, the gap in r²SCAN with a U was up to 1.5 eV too narrow.", "With spin–orbit coupling a gap in r²SCAN+U is usually too narrow, so it needn't be nearer the real one than the gap without.", "r²SCAN+U can choose the wrong magnetic order, or give one to a crystal that really has none.", "With a U, an order of the d orbitals can distort a crystal far more than it really does."], "caution": "The crystal's structure or ground state is in some doubt; see the notes after the results.", "structure": {"cell": {"a": 6.816, "b": 11.773, "c": 13.793, "beta": 90.04}, "sites": [["Tl", "4a", 0, 0.0002, 0], ["Co", "4a", 0.0003, 0.3332, 0.25], ["Pu", "4a", 0.4985, 0.1673, 0.25], ["Cl", "4a", 0.1329, 0.486, 0.3546], ["Cl", "4a", 0.1648, 0.1927, 0.3564], ["Cl", "4a", 0.2079, 0.1756, 0.8554], ["Cl", "4a", 0.2926, 0.3214, 0.1434], ["Cl", "4a", 0.3372, 0.3095, 0.6455], ["Cl", "4a", 0.367, 0.0158, 0.6447]], "relaxed_in": "r²SCAN+U (U = 2.3 eV on Co and 1 eV on Pu)", "starting_structure": "a calculated one from the Alexandria database"}, "values": {"is_altermagnet": true, "largest_spin_moment_within_a_sphere_μB": 4.72, "wave_type": "d", "mean_splitting_in_the_top_1_eV_of_filled_states_eV": 0.009, "mean_splitting_in_the_bottom_1_eV_of_empty_states_eV": 0.014, "largest_splitting_in_those_filled_states_eV": 0.039, "is_clearly_below_other_sorts_of_order": false, "best_other_order_less_best_altermagnet_meV_per_magnetic_atom": 0.1}, "ground_state": {"method": "r²SCAN+U", "program": "dft", "energy_above_hull_meV_per_atom": 49, "magnetic_order": "antiferromagnetic", "kind_of_order_is_decided_in_this_method": false}, "notes_on_the_results": {"notes": ["In the calculated order, spins are opposed in all of the Co–Pu pairs at 3.92 Å and in all at 3.94 Å. The real crystal's pattern can be another.", "It is an altermagnet, of d-wave type. No translation or inversion takes one spin's atoms to the other's, but a glide reflection does. So the two spins' bands are split, with a sign that changes across two surfaces through Γ. Of the orders that were searched, the best that isn't an altermagnet lies within 0.5 meV per Co or Pu atom of it, which is too close to rank. An order that alternates from cell to cell is no altermagnet. For each of the 5 distinct ways to double the cell, the one that is most like this order was also run, with no atom moved from this order's own relaxed structure. The lowest of those, which alternates across the (001) planes, lies within 0.5 meV per Co or Pu atom of it, which is too close to rank. The energy that is given for the best other order counts the lowest of the doubled cells too.", "The splittings leave out spin–orbit coupling, and are between each band and the same band of the other spin at its k-point. A mean splitting is over a mesh of 251 k-points that is skewed to keep off the planes where symmetry allows no splitting. The largest splitting found in the top 1 eV of the filled states is 0.039 eV, between −0.90 and −0.86 eV from the valence top, at the zone-boundary point k = (0.5, 0.5, 0). Bands are paired in order of energy, which understates a splitting where they cross. Here k is in the reciprocal axes of the conventional cell.", "Its class and wave type belong to the distorted crystal, and can be others in space group P-31c, with which the relaxation began.", "The remaining notes are on the crystal's structure and ground state.", "The crystal's relaxation began in space group P-31c with 18 atoms in the primitive cell, and didn't keep that symmetry.", "The magnetic order is undecided, since the lowest states are too close to rank with confidence."]}, "run_times": {"this_property": ["r²SCAN+U single point with band energies (18 atoms, 75 k-points, bands at 125 k-points, spin-polarised): 2.5 min on 16 vCPUs (AMD EPYC).", "r²SCAN+U single point, 6 runs (spin-polarised): from 2.0 min (18 atoms, 72 k-points) to 4.7 min (36 atoms, 36 k-points) on 16 vCPUs (AMD EPYC), summing to 20 min.", "Together these used 6.0 vCPU-hours."]}}